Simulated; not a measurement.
{"formula": "InGa2MoO6", "space_group": "C2/c", "property": "orbital make-up of the electronic states", "method": {"name": "r²SCAN+U (U = 2.7 eV on Mo), with Löwdin's projections of the states", "program": "our DFT code", "known_error": "In our tests on eleven compounds of Cr to Ni, VASP's U, which acts on other orbitals than our DFT code's, gave the d states 1 to 9 points more of the valence edge, in one made the lowest empty state another band's, and moved the d states' centre up by up to 0.4 eV and the anion's p down by up to 0.6 in the five where those were compared, while another choice of orbitals often changes a share by 10 to 60% of itself."}, "notes": ["Our DFT code projects the states on free atoms' orbitals, made orthogonal by Löwdin's method, and our own script averages over energy, so counts and shares are approximate.", "A shell's centre is the mean energy of the middle 80% of its filled states, over all its element's atoms, and its marks are the means around their 10% and 90% points. Its count includes its share of the bonds, so a formally empty shell has one too.", "What a shell has below the lowest energy that is counted, as in the 2s bands of N, O and F, is left out, so its count can be short.", "Energies are from the valence-band top, and states are counted down to −12 eV, or −17 for In 5s and Ga 4s. A shell may have gaps between its marks, so its centre is a mean and needn't be a level. Weight in a distant band can pull a mark far out, and the centre too.", "The U lowers the filled states of the shell that it acts on and raises the empty ones, so these figures depend on its size.", "The shares of the highest filled and the lowest empty state are means over any states that are degenerate with them. Those within 0.3 eV can differ, since a flatter band nearby can outweigh that state.", "These states are calculated without spin–orbit coupling, which would split In 5p.", "The remaining notes are on the crystal's structure and ground state.", "The gap in r²SCAN+U may be too narrow, but a U on Mo or W can also open a gap in a crystal that is really a metal.", "r²SCAN+U can choose the wrong magnetic order, or give one to a crystal that really has none."], "caution": "Some of these results are doubtful; see the notes after them.", "values": {"filled_shells": {"In 5s": {"electrons_per_atom": 0.5, "centre_eV": -6.39, "lower_mark_eV": -7.8, "upper_mark_eV": -3.2}, "In 5p": {"electrons_per_atom": 0.7, "centre_eV": -4.84, "lower_mark_eV": -6.6, "upper_mark_eV": -2.9}, "Ga 4s": {"electrons_per_atom": 0.5, "centre_eV": -7.08, "lower_mark_eV": -8.2, "upper_mark_eV": -4.7}, "Ga 4p": {"electrons_per_atom": 0.8, "centre_eV": -4.9, "lower_mark_eV": -6.5, "upper_mark_eV": -2.9}, "Mo 4d": {"electrons_per_atom": 4.0, "centre_eV": -2.62, "lower_mark_eV": -6.1, "upper_mark_eV": -0.4}, "O 2p": {"electrons_per_atom": 5.0, "centre_eV": -3.91, "lower_mark_eV": -6.6, "upper_mark_eV": -2.0}}, "shares_within_0.3_eV_of_the_valence_band_top_percent": {"Mo 4d": 51, "O 2p": 45, "Ga 4p": 1, "the rest": 2}, "shares_within_0.3_eV_of_the_conduction_band_bottom_percent": {"Ga 4s": 22, "In 5s": 18, "O 2p": 11, "Ga 4p": 2, "In 5p": 1, "Mo 4d": 1, "the rest": 45}, "shares_of_the_highest_filled_state_percent": {"Mo 4d": 49, "O 2p": 48, "Ga 4p": 1, "the rest": 2}, "shares_of_the_lowest_empty_state_percent": {"Ga 4s": 23, "In 5s": 18, "O 2p": 8, "the rest": 49}}, "structure": {"cell": {"a": 9.703, "b": 9.253, "c": 5.492, "beta": 99.87}, "sites": [["In", "4e", 0, 0.0945, 0.25], ["Ga", "8f", 0.1888, 0.4103, 0.3001], ["Mo", "4e", 0, 0.7248, 0.25], ["O", "8f", 0.1147, 0.093, 0.6302], ["O", "8f", 0.1163, 0.258, 0.1121], ["O", "8f", 0.1373, 0.4258, 0.6109]], "relaxed_in": "r²SCAN+U (U = 2.7 eV on Mo)", "starting_structure": "a calculated one from the Alexandria database"}, "ground_state": {"method": "r²SCAN+U", "program": "our DFT code", "energy_above_hull_meV_per_atom": 17, "magnetic_order": "antiferromagnetic"}, "notes_on_the_results": {"notes": ["The rest of the states lies in shells that aren't named, such as most elements' outer s, or in no orbital, as between the atoms. At the conduction-band bottom it is so large that the named shells are a poor description. Most metals' empty p shells aren't projected on, so their neighbours' counts and shares take in part of that weight."]}, "run_times": {"this_property": ["Our DFT code, r²SCAN+U single point with density of states (20 atoms, 80 k-points, 810-point k-mesh for the density of states, spin-polarised): 2.4 min on 16 vCPUs (AMD EPYC)."]}}